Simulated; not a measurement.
{"formula": "Ir4Si5", "space_group": "P2_1/m", "property": "Raman spectrum", "method": {"name": "harmonic modes at Γ, from force constants by perturbation theory in r²SCAN", "program": "The DFT code, with our own scripts for the modes and their symmetries", "known_error": "In our tests on 8 metals, half of 23 measured Raman lines were met within 2.1%, but three were 13 to 15% off."}, "notes": ["Only a few kinds of bond are examined in naming a mode's motion, so it may also stretch others.", "The lines' areas aren't calculated.", "The k-points can move a metal's low modes far: in our tests a denser mesh raised one by half in one metal, and made a large imaginary one real in another.", "The values leave out spin–orbit coupling."], "caution": "Some of these results are doubtful; see the notes after them.", "values": {"lines_allowed_by_symmetry": 27, "strongest_line_cm-1": null, "strongest_line_percent_of_area": null, "strongest_line_efficiency_1e-9_per_cm_per_sr": null, "total_efficiency_1e-9_per_cm_per_sr": null, "lines": [{"frequency_cm-1": 61, "symmetry": "Bg", "kinetic_energy_and_motion": "Ir 89%"}, {"frequency_cm-1": 66, "symmetry": "Ag", "kinetic_energy_and_motion": "Ir 90%"}, {"frequency_cm-1": 97, "symmetry": "Bg", "kinetic_energy_and_motion": "Ir 99%"}, {"frequency_cm-1": 99, "symmetry": "Ag", "kinetic_energy_and_motion": "Ir 97%"}, {"frequency_cm-1": 109, "symmetry": "Bg", "kinetic_energy_and_motion": "Ir 94%"}, {"frequency_cm-1": 117, "symmetry": "Bg", "kinetic_energy_and_motion": "Ir 94%"}, {"frequency_cm-1": 131, "symmetry": "Ag", "kinetic_energy_and_motion": "Ir 94%"}, {"frequency_cm-1": 147, "symmetry": "Ag", "kinetic_energy_and_motion": "Ir 99%"}, {"frequency_cm-1": 148, "symmetry": "Ag", "kinetic_energy_and_motion": "Ir 96%"}, {"frequency_cm-1": 177, "symmetry": "Ag", "kinetic_energy_and_motion": "Ir 98%"}, {"frequency_cm-1": 181, "symmetry": "Ag", "kinetic_energy_and_motion": "Ir 94%"}, {"frequency_cm-1": 195, "symmetry": "Ag", "kinetic_energy_and_motion": "Ir 98%"}, {"frequency_cm-1": 245, "symmetry": "Ag", "kinetic_energy_and_motion": "Si 91%; stretches Ir–Si"}, {"frequency_cm-1": 274, "symmetry": "Bg", "kinetic_energy_and_motion": "Si 95%; stretches Ir–Si"}, {"frequency_cm-1": 276, "symmetry": "Ag", "kinetic_energy_and_motion": "Si 97%; stretches Ir–Si"}, {"frequency_cm-1": 313, "symmetry": "Bg", "kinetic_energy_and_motion": "Si 95%; stretches Ir–Si"}, {"frequency_cm-1": 334, "symmetry": "Ag", "kinetic_energy_and_motion": "Si 96%; stretches Ir–Si"}, {"frequency_cm-1": 343, "symmetry": "Ag", "kinetic_energy_and_motion": "Si 97%; stretches Ir–Si"}, {"frequency_cm-1": 345, "symmetry": "Bg", "kinetic_energy_and_motion": "Si 94%; stretches Ir–Si"}, {"frequency_cm-1": 359, "symmetry": "Bg", "kinetic_energy_and_motion": "Si 96%"}, {"frequency_cm-1": 367, "symmetry": "Ag", "kinetic_energy_and_motion": "Si 99%; stretches Ir–Si"}, {"frequency_cm-1": 370, "symmetry": "Ag", "kinetic_energy_and_motion": "Si 97%; stretches Ir–Si"}, {"frequency_cm-1": 399, "symmetry": "Ag", "kinetic_energy_and_motion": "Si 93%; stretches Ir–Si"}, {"frequency_cm-1": 415, "symmetry": "Ag", "kinetic_energy_and_motion": "Si 100%"}, {"frequency_cm-1": 439, "symmetry": "Ag", "kinetic_energy_and_motion": "Si 99%; stretches Ir–Si"}, {"frequency_cm-1": 443, "symmetry": "Bg", "kinetic_energy_and_motion": "Si 95%"}, {"frequency_cm-1": 482, "symmetry": "Ag", "kinetic_energy_and_motion": "Si 95%; stretches Ir–Si"}], "optical_modes_by_where_symmetry_allows_them": {"Raman": "18Ag + 9Bg", "infrared": "8Au + 16Bu"}}, "structure": {"cell": {"a": 5.912, "b": 3.622, "c": 12.376, "beta": 100.14}, "sites": [["Ir", "2e", 0.1043, 0.25, 0.2733], ["Ir", "2e", 0.2177, 0.25, 0.0489], ["Ir", "2e", 0.2948, 0.25, 0.7306], ["Ir", "2e", 0.2995, 0.25, 0.5009], ["Si", "2e", 0.0296, 0.25, 0.8583], ["Si", "2e", 0.4677, 0.25, 0.2246], ["Si", "2e", 0.4944, 0.25, 0.922], ["Si", "2e", 0.6438, 0.25, 0.6371], ["Si", "2e", 0.8917, 0.25, 0.4256]], "relaxed_in": "r²SCAN", "starting_structure": "a calculated one from the Materials Project"}, "ground_state": {"method": "r²SCAN", "program": "dft", "energy_above_hull_meV_per_atom": 0, "magnetic_order": "none"}, "notes_on_the_results": {"notes": ["In r²SCAN the crystal has no gap, so any laser would be in resonance.", "A separate calculation of its harmonic spectrum, by frozen waves, found no imaginary mode at its own wavevectors.", "The remaining notes are on the crystal's structure and ground state.", "Learned potentials relaxed some other structures of this formula and put them higher, and DFT didn't calculate them, so one may still be lower."]}, "run_times": {"this_property": ["r²SCAN DFPT Γ-point phonons with their ground state (18 atoms, 336 k-points): 72 min on 16 vCPUs (AMD EPYC)."]}}